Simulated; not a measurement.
{"formula": "TlHg2InCl4", "space_group": "P1", "property": "refractive index and optical absorption", "method": {"name": "r²SCAN+rVV10 by independent particles, moved to HSE06's gap, without excitons, local fields, phonons or spin–orbit coupling", "program": "dft", "known_error": "In our tests on 54 crystals with direct gaps over 1.2 eV, it missed the refractive index measured below the gap by 3% on average, while Abbe numbers were about a quarter too high, and absorption near the edge was often only half the measured."}, "notes": ["If p, d or f levels of Tl and Hg form a band edge, spin–orbit coupling mixes them, which can brighten a weak or forbidden transition, though not one that parity forbids, and can shrink the spread between polarisations.", "The onsets share the error of HSE06's gap. In our tests on 150 semiconductors to which it gave 1 to 4 eV, HSE06 missed the measured gap by 0.3 eV on average, and was up to about 1 eV too narrow in ionic ones.", "In our tests on five halides of Tl or Pb, HSE06's gap with the coupling was 0.4 to 1.0 eV narrower than the measured one.", "Coordinates of k are in the reciprocal axes of the conventional cell.", "The remaining notes are on the crystal's structure and ground state.", "Without spin–orbit coupling, the gap in r²SCAN+rVV10 of a halide of Tl or Pb is typically about 10% too narrow."], "caution": "The crystal's structure or ground state is in some doubt; see the notes after the results.", "structure": {"cell": {"a": 5.826, "b": 6.582, "c": 6.97, "alpha": 80.75, "beta": 62.85, "gamma": 86.77}, "sites": [["Tl", "1a", 0, 0, 0], ["Hg", "1a", 0.2279, 0.6839, 0.6491], ["Hg", "1a", 0.7921, 0.8408, 0.5157], ["In", "1a", 0.3658, 0.4283, 0.1439], ["Cl", "1a", 0.3332, 0.207, 0.4576], ["Cl", "1a", 0.4765, 0.7843, 0.0914], ["Cl", "1a", 0.6349, 0.2895, 0.8216], ["Cl", "1a", 0.9334, 0.4401, 0.1862]], "relaxed_in": "r²SCAN+rVV10", "starting_structure": "a calculated one from the Alexandria database"}, "values": {"refractive_index_at_long_wavelengths": 2.28, "electronic_permittivity": 5.19, "refractive_index_at_589_nm": 2.66, "refractive_index_at_589_nm_by_polarisation": {"nearly perpendicular to the ac plane": 2.36, "at 54° from a": 2.66, "at 27° from c": 2.93}, "birefringence_at_long_wavelengths": 0.231, "birefringence_at_589_nm": 0.573, "abbe_number": null, "onset_of_direct_absorption_at_1_per_μm_eV": 2.07, "onset_above_band_gap_eV": 0.39, "onset_of_direct_absorption_at_10_per_μm_eV": 2.94, "direct_absorption_at_589_nm_per_μm": 1.6, "efficiency_of_an_ideal_solar_cell_0.5_μm_thick_by_direct_absorption_percent": 16.5}, "ground_state": {"method": "r²SCAN+rVV10", "program": "dft", "energy_above_hull_meV_per_atom": 110, "magnetic_order": "none"}, "notes_on_the_results": {"notes": ["Every transition is moved up by 0.26 eV, which makes the least direct gap 2.02 eV, as in HSE06. The band gap in HSE06 is 1.67 eV, and without phonons nothing is absorbed between the two.", "The transition across r²SCAN+rVV10's least direct gap, at the zone-boundary point k = (0, 0, 0.5), is weak: its Kane energy 2|p|²/m is 0.21 eV, as a mean over polarisations. The first transition at that point whose mean Kane energy is 1 eV or more lies 1.08 eV higher.", "Some polarisation reaches 1 per μm at 2.03 eV, and at 2.18 eV all of them do, a spread of 0.15 eV. The first polarisation lies at 15° from c and the last at 26° from b, 81° apart.", "Up to 9 eV, the mean ε₂, smoothed by 0.1 eV, has 5 peaks, of which the lowest in energy and the most prominent are 1.7 at 2.4 eV, 5.1 at 3.2 eV, 4.1 at 4.3 eV and 5.3 at 5.1 eV.", "Light of 589 nm lies above the direct gap, so the index there is the real part of a complex one, which we haven't tested and which can change fast with the wavelength. The mean index doesn't rise from 656 nm to 486, where it is 2.51 and 2.50, so it has no Abbe number.", "Sunlight (AM1.5G) offers 23.3 mA/cm² above the band gap of 1.67 eV, of which a film 500 nm thick on a mirror, with no reflection at its front, absorbs 13.2 by direct transitions. With only the radiative loss of a perfect absorber with that gap, a film's efficiency would be 16.5%. With so indirect a gap a real film also absorbs with a phonon's help, as silicon does, and could be far more efficient.", "Spin–orbit coupling, which is left out, narrows the band gap by 0.07 eV, but hardly changes the least direct one.", "The remaining notes are on the crystal's structure and ground state.", "The crystal's relaxation moved far from the starting structure."]}, "run_times": {"this_property": ["HSE06 single point with band energies (8 atoms, 64 k-points, bands at 2 k-points): 34 s on 16 vCPUs (Intel Xeon).", "r²SCAN+rVV10 single point with independent-particle optics (8 atoms, 80 k-points, 89 bands, k·p interpolation between the k-points): 2.8 min on 4 vCPUs (Intel Xeon).", "r²SCAN+rVV10 single point with independent-particle optics (8 atoms, 80 k-points, 1 k-point for the optics, 16 empty bands): 99 s on 4 vCPUs (Intel Xeon).", "Together these used 27 vCPU-minutes."]}}